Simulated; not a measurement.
{"formula": "ScCo2B2", "space_group": "I4/mmm", "property": "optical response and colour of a metal", "method": {"name": "r²SCAN", "program": "dft", "known_error": "In our tests on 21 metals, its reflectance near 633 nm missed the measured one by 4 percentage points in the median, but by 19 to 28 in copper, TiN and AuAl₂, and in an earlier test by 38 in VN."}, "notes": ["The spectrum is that of independent particles, without local fields or spin–orbit coupling. The free electrons' damping isn't calculated, but taken as 0.1 eV. The transitions between bands are smeared by 0.1 eV, and their lifetimes, which would smooth peaks and dips, are left out.", "A reflectance is a flat surface's at normal incidence, and the colour is that of its mirror reflection in daylight. They and ε are means over polarisations. The film is free-standing and has that mean ε, and the sunlight is AM1.5G. The sphere is far smaller than the wavelength, and a value for a range is a mean over photon energy.", "The lowest plasmon is taken as the first energy at which ε₁ rises through zero with an ε₂ under 2, or under 5 if that zero is sharp. The strongest peak of energy loss can lie far higher. Over 8 eV ε₁ often grazes zero, so the plasmon can be many eV wide, and another zero could have counted. Its energy hasn't been tested against measurement."], "values": {"unscreened_plasma_energy_of_free_electrons_eV": 5.14, "least_unscreened_plasma_energy_over_polarisations_eV": 4.53, "polarisation_of_plasmon_and_onset": "along c", "lowest_plasmon_eV": 8.3, "interband_onset_eV": null, "reflectance_percent": {"450 nm": 52, "550 nm": 51, "633 nm": 54, "650 nm": 54}, "permittivity_at_633_nm": {"ε1": 0.59, "ε2": 21}, "interband_ε2": {"0.5 eV": 35, "0.75 eV": 27, "1 eV": 18, "1.25 eV": 19, "1.5 eV": 19, "2 eV": 20, "3 eV": 9.4, "5 eV": 7.4}, "colour_CIELAB": {"L*": 77, "a*": 1, "b*": 1, "C*": 1}, "sunlight_absorbed_by_an_opaque_piece_percent": 43, "daylight_through_a_10_nm_film_percent": 23, "width_of_hyperbolic_range_eV": 0.0, "absorption_of_a_small_sphere_in_water_um2_per_um3": {"400 to 700 nm": 17, "700 to 1350 nm": 6.3}, "mean_interband_ε2_from_800_to_2500_nm": 23}, "structure": {"cell": {"a": 3.46, "c": 8.437}, "sites": [["Sc", "2a", 0, 0, 0], ["Co", "4d", 0, 0.5, 0.25], ["B", "4e", 0, 0, 0.3749]], "relaxed_in": "r²SCAN", "starting_structure": "a calculated one, made by putting other elements into a structure from the Materials Project or the Crystallography Open Database and relaxing it with the learned potential PET-OMat"}, "ground_state": {"method": "r²SCAN", "program": "dft", "energy_above_hull_meV_per_atom": 0, "magnetic_order": "none"}, "notes_on_the_results": {"notes": ["The free electrons' plasma energy is 5.14 eV (4.5 across c and 6.2 along c). The plasmon is given for light polarised along c, where the crystal conducts best. That polarisation's ε₁ first rises through zero at 2.22 eV, but with an ε₂ of 9.3 that is too damped to count as a plasmon. The lowest zero that is sharp, or has little loss, is the plasmon at 8.30 eV.", "Up to 8 eV, the mean ε₂ of the transitions between bands has local peaks of 38 at 0.6 eV, 22 at 1.8 eV and 8.5 at 6.5 eV. For light polarised along c, the ε₂ of the transitions between bands is already over 1 at 0.3 eV, the lowest energy that is looked at, so no onset is given. A clear window, in which it stays under 1 just above the plasmon, is looked for only where the plasmon lies under 5 eV.", "At 633 nm, by axis, ε is 2.1 + 26i across c and −2.3 + 12i along c. Depending on the polarisation, it reflects 56% across c and 50% along c, a contrast of 7 points by the unrounded values.", "The absorption of a small sphere of it in water has no strong, clear peak between 0.5 and 5 eV, but rises to 60 μm² per μm³ by 5 eV. The sphere's plasmon needs ε₁ near −3.5 and a small ε₂.", "From 2.25 eV to 3.77 eV, ε₁ is negative for one polarisation and positive for another, and that is the widest of several such stretches. But to count as hyperbolic it has to be larger in size than ε₂ in both, and no such range is 0.05 eV wide. Within that stretch it comes nearest at 2.88 eV, where ε is −5.4 + 11i across c and 4.7 + 9.3i along c."]}, "run_times": {"this_property": ["r²SCAN single point with independent-particle optics (5 atoms, 1,125 k-points, 33 empty bands): 3.5 min on 4 vCPUs (AMD EPYC)."]}}